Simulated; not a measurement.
{"formula": "W3MoSe8", "space_group": "P-6m2", "property": "Seebeck coefficient against doping and temperature", "of": {"carriers": "holes"}, "method": {"name": "Boltzmann equation at a constant relaxation time, on HSE06's bands with spin–orbit coupling, as our own script fitted them to its levels and r²SCAN's", "program": "The DFT code and BoltzTraP2 26.3.1", "known_error": "In our tests on 16 doped crystals with gaps under 1 eV in r²SCAN, it missed 66 measured coefficients by 20 μV/K in the median, and nine in ten by under 70. Our checks add no k-points between the lines that a note describes, so a value can occasionally be off by several times what they show, above all where many bands cross near an edge, as in a supercell."}, "notes": ["Each mass is that of one parabolic band with as many holes and the same conductivity or Seebeck coefficient.", "The values without an axis are for grains of all orientations side by side.", "While one sign of carrier conducts, the coefficient depends on how the relaxation time changes with energy, and not on its length. The second set of values has scattering in proportion to the density of states, which in doped crystals missed measurements by more, nearly always falling short, and sometimes had the wrong sign.", "The highest power factor is sought among the dopings of 10¹⁷ to 10²¹ per cm³ that give the coefficient the carriers' own sign, and leave the Fermi level within 0.5 eV of the gap.", "Doping only moves the Fermi level in the static crystal's bands, which is crude at 10²¹ per cm³. Phonon drag and polarons are left out, and whether the crystal can be so doped or so heated isn't calculated."], "caution": "The crystal's structure or ground state is in some doubt; see the notes after the results.", "values": {"net_doping_per_cm3": [1e+18, 1e+19, 1e+20, 1e+21], "seebeck_coefficient_microvolt_per_K": {"300 K": [520, 327, 156, 29], "600 K": [616, 418, 225, 62], "900 K": [656, 463, 266, 92]}, "seebeck_coefficient_with_scattering_by_density_of_states_microvolt_per_K": {"300 K": [445, 253, 110, 20], "600 K": [558, 362, 181, 36], "900 K": [610, 415, 223, 53]}, "seebeck_coefficient_by_axis_microvolt_per_K": {"a": {"300 K": [526, 331, 156, 30], "600 K": [616, 418, 224, 61], "900 K": [656, 462, 266, 91]}, "c": {"300 K": [425, 236, 155, null], "600 K": [604, 410, 240, null], "900 K": [null, null, null, null]}}, "conductivity_over_relaxation_time_1e18_per_ohm_m_s": {"300 K": [0.031, 0.32, 3.4, 31], "600 K": [0.033, 0.33, 3.4, 31], "900 K": [0.033, 0.33, 3.3, 29]}, "conductivity_over_relaxation_time_by_axis_1e18_per_ohm_m_s": {"a": {"300 K": [0.045, 0.45, 4.9, 46], "600 K": [0.048, 0.48, 4.9, 44], "900 K": [0.048, 0.48, 4.8, 42]}, "c": {"300 K": [0.005, 0.045, 0.25, null], "600 K": [0.0035, 0.035, 0.33, null], "900 K": [null, null, null, null]}}, "undoped_seebeck_coefficient_microvolt_per_K": {"600 K": -131, "900 K": -27}, "undoped_seebeck_coefficient_with_scattering_by_density_of_states_microvolt_per_K": {"600 K": 110, "900 K": 201}, "undoped_seebeck_coefficient_by_axis_microvolt_per_K": {"a": {"600 K": -93, "900 K": -1}, "c": {"600 K": -679, "900 K": -417}}, "undoped_conductivity_over_relaxation_time_1e18_per_ohm_m_s": {"600 K": 2.5e-05, "900 K": 0.0032}, "undoped_conductivity_over_relaxation_time_by_axis_1e18_per_ohm_m_s": {"a": {"600 K": 3.5e-05, "900 K": 0.0045}, "c": {"600 K": 4.8e-06, "900 K": 0.00058}}, "undoped_carriers_of_each_sign_per_cm3": {"600 K": 340000000000000.0, "900 K": 4.8e+16}, "fermi_level_below_the_valence_band_top_eV": {"300 K": [-0.08, -0.02, 0.06, 0.29], "600 K": [-0.23, -0.11, 0.03, 0.29], "900 K": [-0.39, -0.21, -0.02, 0.27]}, "conductivity_mass_in_electron_masses": {"300 K": [0.9, 0.89, 0.84, 0.9], "600 K": [0.84, 0.84, 0.83, 0.92], "900 K": [0.85, 0.85, 0.86, 0.96]}, "seebeck_mass_in_electron_masses": {"300 K": [1.2, 1.3, 1.4, 0.98], "600 K": [1.3, 1.3, 1.3, 1.1], "900 K": [1.2, 1.2, 1.2, 1.1]}, "highest_power_factor_over_relaxation_time_1e10_W_per_m_K2_s": {"300 K": 8.5, "600 K": 20, "900 K": 31}, "doping_at_that_power_factor_per_cm3": {"300 K": 1e+20, "600 K": 2e+20, "900 K": 4e+20}, "seebeck_coefficient_at_that_power_factor_microvolt_per_K": {"300 K": 130, "600 K": 154, "900 K": 160}, "gap_of_these_bands_eV": 1.31}, "structure": {"cell": {"a": 3.301, "c": 26.27}, "sites": [["W", "1a", 0, 0, 0], ["W", "2h", "1/3", "2/3", 0.2502], ["Mo", "1b", 0, 0, 0.5], ["Se", "2g", 0, 0, 0.1868], ["Se", "2g", 0, 0, 0.3136], ["Se", "2h", "1/3", "2/3", 0.0634], ["Se", "2h", "1/3", "2/3", 0.4369]], "relaxed_in": "r²SCAN+rVV10", "starting_structure": "a calculated one from the Alexandria database"}, "ground_state": {"method": "r²SCAN+rVV10", "program": "dft", "energy_above_hull_meV_per_atom": 1, "magnetic_order": "none"}, "notes_on_the_results": {"notes": ["The bands are r²SCAN's, corrected by a fit to HSE06's own levels at 35 k-points. Near the edges the fit misses a point that is left out of it by about 3 meV, on average.", "The bands have a gap of 1.31 eV, against a gap of 0.99 eV in r²SCAN with spin–orbit coupling.", "The sums count the calculated bands' states within 1.2 eV of the band edges, with BoltzTraP2's limit on the Fermi function's argument (fd._FD_XMAX) set to 60. For the second set, our script finds the mean squared velocity at each energy in bins of 0.005 meV, on up to eight randomly shifted k-meshes.", "BoltzTraP2 interpolated the bands from 207 k-points that symmetry leaves distinct, and misses further points near the edges by about 2 meV. The crystal's lattice planes lie up to 26.3 Å apart, so each k-point near a band edge was put on a line of 16 across the zone, at right angles to those planes. As a check, the sums were repeated with lines of half as many, and with a Fourier series that is smoother from one line to the next, each time with other random shifts. That changes the given tables of Seebeck coefficients and conductivities by 5% or less, with a coefficient's size taken as at least 86 μV/K and at most 500. Any that it changes by over 5%, or doesn't give, is null, as is an axis's coefficient wherever its conductivity is. So is any mass or power factor that rests on one, or itself changes by over 10%, or whose best doping isn't settled.", "The undoped values hang on the gap, and the coefficient above all on the assumption that electrons and holes have the same relaxation time. At 600 and 900 K the two sets disagree even in its sign, so the bands alone don't settle it. At 600 and 900 K they hold only for a perfect crystal, since a real one's defects can outnumber so few carriers. At 300 K so few carriers cross the gap that they aren't given.", "The remaining notes are on the crystal's structure and ground state.", "The crystal's relaxation began in space group P3m1 with 12 atoms in the primitive cell, and ended within 0.03 Å of the higher symmetry of space group P-6m2.", "At its size, the gap in r²SCAN+rVV10 is typically 20 to 40% too narrow, by our tests, and can be under half the real one."]}, "run_times": {"this_property": ["r²SCAN single point, 2 runs (12 atoms): 9 s (49 k-points) and 20 s (242 k-points) on 4 vCPUs (AMD EPYC).", "r²SCAN single point with band energies, 2 runs (12 atoms, 49 k-points): 17 s (bands at 18 k-points) and 22 s (bands at 47 k-points) on 4 vCPUs (AMD EPYC).", "r²SCAN+SOC single point with band energies, 5 runs (12 atoms, 49 k-points): from 20 s (bands at 10 k-points) to 3.0 min (bands at 78 k-points) on 16 vCPUs, summing to 7.1 min.", "r²SCAN+SOC single point with band energies (12 atoms, 49 k-points, bands at 5 k-points): 38 s on 4 vCPUs (AMD EPYC).", "Gaussian-process model of a hybrid's correction to the bands, 3 runs: 1 to 2 s each on 4 vCPUs (AMD EPYC), summing to 5 s.", "HSE06+SOC single point with band energies, 5 runs (12 atoms, 25 k-points, bands at 6 k-points, light settings): 2.1 to 2.5 min each on 32 vCPUs (AMD EPYC), summing to 12 min.", "BoltzTraP2, band interpolation and Boltzmann transport, 3 runs (12 atoms, 20 bands): from 20 s (115 irreducible k-points) to 83 s (207 irreducible k-points) on 4 vCPUs (AMD EPYC), summing to 2.8 min.", "Together these used 8.5 vCPU-hours."]}}